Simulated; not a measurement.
{"formula": "Sr3Ni2Sn4", "space_group": "C2/m", "property": "plasma frequency and Fermi velocity", "method": {"name": "r²SCAN", "program": "The DFT code and BoltzTraP2 26.3.1", "known_error": "In our tests on 28 metals, its plasma frequencies missed the measured ones by 13% in the median and were mostly too high, most of all in the magnets Fe and FeSn, at 1.7 and 2.6 times the measured."}, "notes": ["BoltzTraP2 interpolated the bands from 642 irreducible k-points. The sums over the Fermi surface are at 300 K, without spin–orbit coupling. The plasma frequency is Drude's, unscreened. All electrons are taken to have one mean free path λ, which isn't calculated. Correlations that make electrons heavier are left out."], "structure": {"cell": {"a": 11.754, "b": 4.661, "c": 8.998, "beta": 104.87}, "sites": [["Sr", "2a", 0, 0, 0], ["Sr", "4i", 0.3912, 0, 0.3107], ["Ni", "4i", 0.3136, 0, 0.6464], ["Sn", "4i", 0.1245, 0, 0.4138], ["Sn", "4i", 0.2838, 0, 0.9145]], "relaxed_in": "r²SCAN", "starting_structure": "a calculated one from the Alexandria database"}, "values": {"plasma_frequency_eV": 2.96, "rms_fermi_velocity_1e5_m_per_s": 3.94, "resistivity_times_mean_free_path_1e-16_ohm_m2": 24.5, "lowest_plasma_frequency_eV": 2.05, "highest_plasma_frequency_eV": 3.62, "resistivity_times_mean_free_path_along_best_axis_1e-16_ohm_m2": 16.3, "resistivity_times_mean_free_path_along_worst_axis_1e-16_ohm_m2": 43.4}, "ground_state": {"method": "r²SCAN", "program": "dft", "energy_above_hull_meV_per_atom": 55, "magnetic_order": "none"}, "notes_on_the_results": {"notes": ["The plasma frequency is 3.62 eV along b, 3.01 at 2° from [10−1] and 2.05 at 18° from [101], with a root mean square of 2.96. On their own k-mesh, these sums have 0.57 states per eV and atom at the Fermi level.", "The resistivity times λ is 16.3 × 10⁻¹⁶ Ω m² along b, 26.3 along [10−1] and 43.4 at 14° from [101], with a harmonic mean of 24.5."]}, "run_times": {"this_property": ["r²SCAN single point with band energies, 5 runs (9 atoms, 200 k-points): from 12 s (bands at 88 k-points) to 29 s (bands at 320 k-points) on 16 vCPUs (AMD EPYC), summing to 1.8 min.", "BoltzTraP2, band interpolation and Boltzmann transport, 3 runs (9 atoms, 6 bands): from 3 s (88 irreducible k-points) to 5 s (642 irreducible k-points) on 4 vCPUs (AMD EPYC), summing to 12 s.", "Together these used 30 vCPU-minutes."]}}